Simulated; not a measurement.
{"material": "amorphous P₁O₁.₈₂N₀.₄₅ on Si", "family": "amorphous insulators on silicon, germanium and other cubic channels", "design": {"channel": "Si", "host": "P", "guest": null, "share": 0.5, "nitrogen": 0.2}, "method": "Our DFT code. PAW at 500 eV. The learned potential PET-MAD quenches ten periodic stacks of the insulator and the channel, which r²SCAN relaxes for up to about eight steps. They line up the two sides' potentials in r²SCAN. The insulator's edges are medians over six cells of the glass alone, which PET-MAD quenches and r²SCAN relaxes, from PBE0 with 1/ε∞ of exact exchange in a snapshot of their vibrations. The channel's are HSE06's, with spin–orbit shifts. VASP gives ε∞, the channel's lattice and those shifts.", "check_against_measurements": {"summary": "This method failed its check, against internal photoemission from one group on 12 channels and photoemission from seven groups on silicon. Between channels, a change in the insulator's conduction edge over the channel's valence edge was 0.68 eV off (root mean square), where 0.5 was allowed and predicting no change gives 0.70. A change of insulator was 0.69 eV off for electrons, against 0.64, and 0.87 for holes, against 0.92. Without silica, both were about twice as far off as predicting no change. Against internal photoemission, the conduction edges of insulators other than silica lay 0.5 eV too low on silicon, on average, and 0.5 eV too high on germanium. Barriers for holes were 0.7 eV too high on average, and Al₂O₃'s and HfO₂'s on silicon 0.9 to 2.3 eV too high. Nine of the alloy channels weren't compared, SiGe among them. The channel's gap, which the barrier for electrons subtracts, is unchecked, as are the density, the permittivity and the bonds.", "properties": {}}, "no_result": "Only 3 of the 6 cells of the glass could be calculated.", "run_times": ["r²SCAN and HSE06 on the channel's crystal in our DFT code (8 atoms): 26 s on 16 vCPUs (Intel Xeon).", "melt, quench and vibrations of the glass with PET-MAD, 6 runs (111 atoms): 2,240 to 2,993 s each on 4 vCPUs (AMD EPYC).", "r²SCAN relaxation of the glass in our DFT code, 3 runs (111 atoms): 408 to 1,732 s each on 16 vCPUs (AMD EPYC, Intel Xeon).", "levels of the glass in our DFT code, once with HSE06 and twice with dielectric-dependent PBE0, 3 runs (111 atoms): 222 to 278 s each on 16 vCPUs (AMD EPYC).", "r²SCAN relaxation of the glass in our DFT code, with no result, 3 runs: 1,054 to 1,253 s each on 16 vCPUs (AMD EPYC).", "melt and quench of the insulator on the channel with PET-MAD, 10 runs (227 atoms): 475 to 1,440 s each on 16 vCPUs (AMD EPYC, Intel Xeon).", "r²SCAN relaxation of the stack in our DFT code, 2 runs (227 atoms): 149 to 231 s each on 16 vCPUs (AMD EPYC)."]}